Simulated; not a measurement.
{"formula": "NaLi2CrCl6", "space_group": "C2/c", "property": "refractive index and optical absorption", "method": {"name": "r²SCAN+U by independent particles, moved to HSE06's gap, without excitons, local fields, phonons or spin–orbit coupling", "program": "dft", "known_error": "We have no test on magnets, and in our tests on 54 other crystals with direct gaps over 1.2 eV, it missed the refractive index measured below the gap by 3% on average."}, "notes": ["In a magnet one shift for all transitions is crude, and those within an ion's own shell, which colour many such crystals, are missing.", "The onsets share the error of HSE06's gap. In our tests on 44 magnetic insulators of 3d metals, HSE06 missed the measured gap, mostly an edge of absorption, by 0.7 eV on average, and was usually too wide.", "Coordinates of k are in the reciprocal axes of the conventional cell.", "The remaining notes are on the crystal's structure and ground state.", "In our tests on five chlorides and bromides, the gap in r²SCAN with a U was up to 1.5 eV too narrow.", "r²SCAN+U can choose the wrong magnetic order, or give one to a crystal that really has none."], "caution": "The crystal's structure or ground state is in some doubt; see the notes after the results.", "structure": {"cell": {"a": 11.766, "b": 11.293, "c": 6.664, "beta": 97.67}, "sites": [["Na", "4e", 0, 0.0849, 0.25], ["Li", "8f", 0.1715, 0.4068, 0.3025], ["Cr", "4e", 0, 0.7377, 0.25], ["Cl", "8f", 0.1104, 0.2565, 0.0706], ["Cl", "8f", 0.1197, 0.1097, 0.6384], ["Cl", "8f", 0.1231, 0.4079, 0.6403]], "relaxed_in": "r²SCAN+U (U = 1 eV on Cr)", "starting_structure": "a calculated one from the Alexandria database"}, "values": {"refractive_index_at_long_wavelengths": 1.73, "electronic_permittivity": 3.0, "refractive_index_at_589_nm": 1.77, "refractive_index_at_589_nm_by_polarisation": {"at 16° from a": 1.76, "along b": 1.77, "at 24° from c": 1.78}, "birefringence_at_long_wavelengths": 0.013, "birefringence_at_589_nm": 0.014, "abbe_number": 27, "onset_of_direct_absorption_at_1_per_μm_eV": 4.08, "onset_above_band_gap_eV": 0.29, "onset_of_direct_absorption_at_10_per_μm_eV": 4.56, "direct_absorption_at_589_nm_per_μm": 0, "efficiency_of_an_ideal_solar_cell_0.5_μm_thick_by_direct_absorption_percent": 0.0}, "ground_state": {"method": "r²SCAN+U", "program": "dft", "energy_above_hull_meV_per_atom": 32, "magnetic_order": "antiferromagnetic", "kind_of_order_is_decided_in_this_method": false}, "notes_on_the_results": {"notes": ["Every transition is moved up by 1.20 eV, which makes the least direct gap 3.85 eV, as in HSE06. The band gap in HSE06 is 3.79 eV, and without phonons nothing is absorbed between the two.", "The transition across r²SCAN+U's least direct gap, at the zone-boundary point k = (0, 0, 0.5), is forbidden or nearly so: its Kane energy 2|p|²/m is under 0.01 eV. The first transition at that point whose mean Kane energy is 1 eV or more lies 2.27 eV higher.", "Some polarisation reaches 1 per μm at 3.93 eV, and at 4.20 eV all of them do, a spread of 0.26 eV. The first polarisation lies along b and the last at 47° from c, 90° apart.", "Up to 11 eV, the mean ε₂, smoothed by 0.1 eV, has peaks of 1.4 at 5.2 eV, 4.1 at 6.5 eV and 1.4 at 7.9 eV.", "The remaining notes are on the crystal's structure and ground state.", "The magnetic order is undecided, since the lowest states are too close to rank with confidence.", "The gap depends on the order: in r²SCAN+U and on the same k-points, another state, with a net moment of 3.0 μB per formula unit, has a gap that is 0.26 eV narrower."]}, "run_times": {"this_property": ["HSE06 single point with band energies (20 atoms, 16 k-points, bands at 1 k-point, spin-polarised): 52 s on 16 vCPUs (Intel Xeon).", "r²SCAN+U single point with independent-particle optics (20 atoms, 96 k-points, 48-point k-mesh for the optics, 164 bands, k·p interpolation between the k-points, spin-polarised): 52 s on 16 vCPUs (AMD EPYC).", "r²SCAN+U single point with independent-particle optics (20 atoms, 96 k-points, 1 k-point for the optics, 48 empty bands, spin-polarised): 87 s on 16 vCPUs (Intel Xeon).", "Together these used 51 vCPU-minutes."]}}